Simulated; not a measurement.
{"formula": "Sr2AgSbO6", "space_group": "P2_1/c", "property": "refractive index and optical absorption", "method": {"name": "r²SCAN by independent particles, moved to HSE06's gap, without excitons, local fields, phonons or spin–orbit coupling", "program": "dft", "known_error": "In our tests on 54 crystals with direct gaps over 1.2 eV, it missed the refractive index measured below the gap by 3% on average, while Abbe numbers were about a quarter too high, and absorption near the edge was often only half the measured."}, "notes": ["If p, d or f levels of Sb form a band edge, spin–orbit coupling mixes them, which can brighten a weak or forbidden transition, though not one that parity forbids, and can shrink the spread between polarisations.", "The onsets share the error of HSE06's gap. In our one test on a compound with trivalent Cu, Ag or Au, the mixed-valent AgO, HSE06's gap was a few tenths of an eV narrower than the measured one, though it often overstates other metals' gaps between d levels.", "Coordinates of k are in the reciprocal axes of the conventional cell.", "The remaining notes are on the crystal's structure and ground state.", "In our tests on oxides and fluorides of Cu or Ag that is beyond divalent, the gap in r²SCAN was typically 45 to 65% narrower than HSE06's, which may itself be too wide."], "structure": {"cell": {"a": 5.26, "b": 5.475, "c": 10.874, "beta": 115.37}, "sites": [["Ag", "2a", 0, 0, 0], ["Sr", "4e", 0.2836, 0.0154, 0.7586], ["Sb", "2d", 0.5, 0, 0.5], ["O", "4e", 0.2238, 0.0053, 0.3114], ["O", "4e", 0.2971, 0.7414, 0.0672], ["O", "4e", 0.3227, 0.2351, 0.067]], "relaxed_in": "r²SCAN", "starting_structure": "a calculated one from the Alexandria database"}, "values": {"refractive_index_at_long_wavelengths": 2.28, "electronic_permittivity": 5.18, "refractive_index_at_589_nm": 2.56, "refractive_index_at_589_nm_by_polarisation": {"along c": 1.92, "along b": 2.69, "perpendicular to the bc plane": 2.96}, "birefringence_at_long_wavelengths": 0.651, "birefringence_at_589_nm": 1.04, "abbe_number": null, "onset_of_direct_absorption_at_1_per_μm_eV": 2.65, "onset_above_band_gap_eV": 0.15, "onset_of_direct_absorption_at_10_per_μm_eV": 2.69, "direct_absorption_at_589_nm_per_μm": 0, "efficiency_of_an_ideal_solar_cell_0.5_μm_thick_by_direct_absorption_percent": 9.1}, "ground_state": {"method": "r²SCAN", "program": "dft", "energy_above_hull_meV_per_atom": 46, "magnetic_order": "none"}, "notes_on_the_results": {"notes": ["Every transition is moved up by 1.01 eV, which makes the least direct gap 2.65 eV, as in HSE06. The band gap in HSE06 is 2.50 eV, and without phonons nothing is absorbed between the two.", "The transition across r²SCAN's least direct gap, at the zone-boundary point k = (0.5, 0.5, −0.5), is forbidden or nearly so: its Kane energy 2|p|²/m is under 0.01 eV. The first transition at that point whose mean Kane energy is 1 eV or more lies 0.67 eV higher. But absorption is strong just above that gap, so the transition across the least direct gap doesn't describe the edge.", "Some polarisation reaches 1 per μm at 2.65 eV, and at 2.83 eV all of them do, a spread of 0.18 eV. The first polarisation lies perpendicular to the bc plane and the last along c, 89° apart.", "Up to 10 eV, the mean ε₂, smoothed by 0.1 eV, has peaks of 7.6 at 3.3 eV and 1.9 at 5.1 eV.", "The mean index rises by 0.4823 from 656 to 486 nm, for an Abbe number of 3.2, which doesn't count, since the crystal absorbs at or near those wavelengths.", "Sunlight (AM1.5G) offers 6.2 mA/cm² above the band gap of 2.50 eV, of which a film 500 nm thick on a mirror, with no reflection at its front, absorbs 4.5 by direct transitions. With only the radiative loss of a perfect absorber with that gap, a film's efficiency would be 9.1%.", "In hindsight, the test on AgO probably shows no error of HSE06's."]}, "run_times": {"this_property": ["HSE06 single point with band energies (20 atoms, 60 k-points, bands at 8 k-points): 33 s on 16 vCPUs (AMD EPYC).", "r²SCAN single point with independent-particle optics (20 atoms, 75 k-points, 171 bands, k·p interpolation between the k-points): 1.9 min on 4 vCPUs (AMD EPYC).", "r²SCAN single point with independent-particle optics (20 atoms, 75 k-points, 1 k-point for the optics, 49 empty bands): 31 s on 4 vCPUs (AMD EPYC).", "Together these used 19 vCPU-minutes."]}}